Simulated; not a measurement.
{"material": "amorphous ZrO₂ on InGaAs₂", "family": "amorphous oxides melted in DFT on cubic channels", "design": {"channel": "InGaAs2", "host": "Zr", "guest": null, "share": 0.5, "nitrogen": 0}, "what": "one periodic stack of amorphous ZrO₂ and InGaAs₂(001), with two interfaces", "formula": "Ga24In24Zr46As40O104", "method": "A stack is periodic, with two abrupt interfaces on InGaAs₂(001), and has no native oxide, interlayer, hydrogen or fixed charge. Both of the channel's faces end in Ga and In. The insulator has just enough extra anions to take the electrons of the faces' cut bonds. The channel is an unstrained, ordered cell of eight atoms, and not a random alloy. The insulator was first melted and quenched between the faces by the learned potential PET-MAD. It was melted again by Langevin dynamics in r²SCAN (420 eV, Γ point, steps of 3 fs, every mass set to 25 u), for 3.6 ps at 4500 K, and cooled over 8.1 ps. The channel was held as the potential had left it, and its outer three planes were freed below 1100 K. Then r²SCAN relaxed it for up to about eight steps at one k-point, with the channel's inner planes held, and lined up the two sides by the potentials at their atoms. The insulator's edges are medians over 6 cells of the glass alone, which PET-MAD quenched and r²SCAN relaxed. They are from PBE0 with 1/ε∞ of exact exchange, in one snapshot of PET-MAD's zero-point and 300 K vibrations. The channel's edges are HSE06's at r²SCAN's lattice, with the valence edge raised as spin–orbit coupling raises r²SCAN's. The code is our DFT code, but for the channel's lattice and spin–orbit shift and the glass's ε∞, which are VASP's.", "check_against_measurements": {"summary": "This method failed its check, on eight pairs whose measured values were already known, all by internal photoemission in one group. The insulator's conduction edge over the channel's valence edge was 0.46 eV off about its mean miss (root mean square), where 0.35 was asked. The same stacks gave about 0.6 without the DFT melt, and one value for every pair would give 0.22. The edge lay 0.4 eV too low on silicon, on average, with ZrO₂'s 0.9 eV too low, and 0.4 eV too high on Ge and GaAs. Barriers for holes weren't scored. The channel's gap, which the barrier for electrons subtracts, is unchecked, as are the density, the permittivity and the bonds.", "properties": {}}, "caveats": ["The channel's faces keep much of the shape that the potential gave them. In trials, about three quarters of silicon's bonds to the insulator outlasted the DFT melt, and a third of Ge's and GaAs's. A silica-rich glass may melt only in part, as half or more of a silica layer's bonds outlasted it too.", "A stack has a gap if r²SCAN gives it over 0.3 eV at its one k-point. The others are averaged in, and the mean is unsound if they are the majority.", "By our own rule, a cell is partly crystallised if its cations' strongest Bragg peak is over half a perfect crystal's. Glassy ones have 0.15 to 0.4 of it, and some lie between.", "The hybrid's gaps of these glasses can miss those of real films by about 2 eV either way. Silica's is 9.9 eV against a measured 8.9 (Afanas'ev and Stesmans, 2000)."], "this_stack": {"electron_barrier_ev": 2.288, "hole_barrier_ev": 2.639, "r2scan_gap_at_one_k_point_ev": 1.402}, "mean_of_all_stacks": {"electron_barrier_ev": 2.298, "hole_barrier_ev": 2.629, "percent_with_a_gap": 100.0}, "partly_crystallised": false, "strongest_bragg_peak_of_the_cations": 0.242, "mean_atom_of_the_channel_faces": {"bonds_to_insulator_anions": 2.125, "bonds_to_insulator_cations": 0.125, "bonds_along_the_face": 0.0, "share_with_under_four_bonds": 0.0}, "largest_force_left_ev_angstrom": 0.237, "without_the_dft_melt": {"electron_barrier_ev": 2.75, "hole_barrier_ev": 2.178}, "share_of_face_bonds_that_outlasted_the_dft_melt": 0.27, "share_of_insulator_bonds_that_outlasted_it": 0.17, "oxygen_oxygen_bonds": 0, "structure_from_learned_potential": {"lattice_angstrom": [[11.782, 0.0, 0.0], [0.0, 11.782, 0.0], [0.0, 0.0, 31.631]], "sites_fractional": [["Ga", 0.0135, 0.0061, 0.4581], ["In", 0.2264, 0.2205, 0.4654], ["Ga", 0.0131, 0.5011, 0.4634], ["In", 0.2359, 0.7291, 0.4654], ["Ga", 0.5422, 0.012, 0.4573], ["In", 0.7226, 0.2345, 0.4691], ["Ga", 0.4939, 0.5179, 0.4693], ["In", 0.808, 0.7696, 0.4739], ["As", 0.1155, 0.3654, 0.4189], ["As", 0.3909, 0.1242, 0.4205], ["As", 0.1259, 0.8721, 0.4164], ["As", 0.3813, 0.6246, 0.4174], ["As", 0.6102, 0.3819, 0.4242], ["As", 0.8782, 0.1299, 0.4204], ["As", 0.6435, 0.8638, 0.4203], ["As", 0.8894, 0.622, 0.4199], ["Ga", 0.9949, 0.2477, 0.3722], ["In", 0.2566, 0.0026, 0.3717], ["Ga", 0.0023, 0.75, 0.3722], ["In", 0.2481, 0.4972, 0.3721], ["Ga", 0.4999, 0.2552, 0.374], ["In", 0.7548, 0.0021, 0.3713], ["Ga", 0.5032, 0.7497, 0.3736], ["In", 0.7474, 0.4981, 0.3741], ["As", 0.1151, 0.125, 0.3259], ["As", 0.385, 0.375, 0.3259], ["As", 0.1151, 0.625, 0.3259], ["As", 0.385, 0.875, 0.3259], ["As", 0.6151, 0.125, 0.3259], ["As", 0.885, 0.375, 0.3259], ["As", 0.6151, 0.625, 0.3259], ["As", 0.885, 0.875, 0.3259], ["Ga", 0.0, 0.0, 0.2793], ["In", 0.25, 0.25, 0.2793], ["Ga", 0.0, 0.5, 0.2793], ["In", 0.25, 0.75, 0.2793], ["Ga", 0.5, 0.0, 0.2793], ["In", 0.75, 0.25, 0.2793], ["Ga", 0.5, 0.5, 0.2793], ["In", 0.75, 0.75, 0.2793], ["As", 0.1151, 0.375, 0.2328], ["As", 0.385, 0.125, 0.2328], ["As", 0.1151, 0.875, 0.2328], ["As", 0.385, 0.625, 0.2328], ["As", 0.6151, 0.375, 0.2328], ["As", 0.885, 0.125, 0.2328], ["As", 0.6151, 0.875, 0.2328], ["As", 0.885, 0.625, 0.2328], ["Ga", 0.0, 0.25, 0.1862], ["In", 0.25, 0.0, 0.1862], ["Ga", 0.0, 0.75, 0.1862], ["In", 0.25, 0.5, 0.1862], ["Ga", 0.5, 0.25, 0.1862], ["In", 0.75, 0.0, 0.1862], ["Ga", 0.5, 0.75, 0.1862], ["In", 0.75, 0.5, 0.1862], ["As", 0.1151, 0.125, 0.1397], ["As", 0.385, 0.375, 0.1397], ["As", 0.1151, 0.625, 0.1397], ["As", 0.385, 0.875, 0.1397], ["As", 0.6151, 0.125, 0.1397], ["As", 0.885, 0.375, 0.1397], ["As", 0.6151, 0.625, 0.1397], ["As", 0.885, 0.875, 0.1397], ["Ga", 0.9976, 0.0085, 0.0919], ["In", 0.2419, 0.2532, 0.0932], ["Ga", 0.9943, 0.5034, 0.0919], ["In", 0.2471, 0.7529, 0.0917], ["Ga", 0.5064, 0.9981, 0.0957], ["In", 0.7546, 0.2446, 0.0904], ["Ga", 0.5002, 0.5052, 0.0926], ["In", 0.746, 0.7535, 0.0927], ["As", 0.1161, 0.3862, 0.043], ["As", 0.3855, 0.124, 0.0541], ["As", 0.1235, 0.8877, 0.0433], ["As", 0.387, 0.6354, 0.0433], ["As", 0.6162, 0.3859, 0.0439], ["As", 0.9011, 0.1364, 0.0428], ["As", 0.609, 0.8778, 0.0475], ["As", 0.878, 0.6264, 0.0436], ["Ga", 0.0136, 0.3341, 0.9788], ["In", 0.2806, 0.0027, 0.9976], ["Ga", 0.9869, 0.7702, 0.0043], ["In", 0.2798, 0.4853, 0.9991], ["Ga", 0.476, 0.2634, 0.0089], ["In", 0.7782, 0.9793, 0.0092], ["Ga", 0.4796, 0.7703, 0.9916], ["In", 0.7088, 0.547, 0.9951], ["O", 0.8319, 0.9769, 0.5521], ["O", 0.6279, 0.7074, 0.9805], ["O", 0.8405, 0.1277, 0.6292], ["Zr", 0.6127, 0.4371, 0.88], ["Zr", 0.1871, 0.3796, 0.831], ["O", 0.6573, 0.0561, 0.7357], ["Zr", 0.5368, 0.0288, 0.9345], ["O", 0.818, 0.2683, 0.5229], ["O", 0.11, 0.7462, 0.5578], ["O", 0.3368, 0.8054, 0.8225], ["Zr", 0.5124, 0.1211, 0.8351], ["Zr", 0.9976, 0.2873, 0.747], ["Zr", 0.5731, 0.2515, 0.6165], ["O", 0.0936, 0.2874, 0.6912], ["O", 0.2998, 0.0297, 0.5526], ["O", 0.4915, 0.5857, 0.6678], ["Zr", 0.7958, 0.147, 0.9097], ["O", 0.4123, 0.4676, 0.7476], ["O", 0.6831, 0.5352, 0.9298], ["O", 0.8087, 0.9893, 0.8093], ["Zr", 0.043, 0.5815, 0.7504], ["O", 0.8649, 0.9572, 0.7245], ["O", 0.5072, 0.2887, 0.8656], ["O", 0.0979, 0.9623, 0.5653], ["O", 0.6631, 0.5654, 0.7332], ["O", 0.4473, 0.2159, 0.5721], ["O", 0.2244, 0.2829, 0.8904], ["O", 0.5799, 0.9602, 0.8135], ["O", 0.1249, 0.5988, 0.4862], ["O", 0.7371, 0.7855, 0.8134], ["O", 0.8897, 0.6042, 0.7816], ["O", 0.8815, 0.8624, 0.9751], ["O", 0.9151, 0.4445, 0.7219], ["O", 0.9534, 0.5547, 0.5926], ["O", 0.894, 0.2052, 0.7033], ["O", 0.334, 0.4774, 0.8385], ["Zr", 0.3493, 0.3774, 0.56], ["O", 0.8694, 0.6371, 0.6615], ["Zr", 0.7815, 0.0804, 0.6874], ["O", 0.4351, 0.9235, 0.9728], ["O", 0.44, 0.7003, 0.9361], ["O", 0.2088, 0.6683, 0.8756], ["O", 0.609, 0.438, 0.8135], ["O", 0.1115, 0.4471, 0.7748], ["O", 0.9445, 0.887, 0.4869], ["O", 0.7884, 0.5048, 0.8507], ["O", 0.9752, 0.6739, 0.8773], ["Zr", 0.0535, 0.9784, 0.7276], ["O", 0.5101, 0.192, 0.9578], ["Zr", 0.8822, 0.8126, 0.6782], ["O", 0.5869, 0.879, 0.9039], ["O", 0.3644, 0.0796, 0.6568], ["O", 0.4639, 0.9029, 0.5843], ["Zr", 0.6279, 0.8886, 0.6139], ["Zr", 0.3722, 0.9167, 0.6675], ["O", 0.2407, 0.2614, 0.5299], ["Zr", 0.0817, 0.5786, 0.915], ["O", 0.7162, 0.2913, 0.5907], ["O", 0.7536, 0.7758, 0.7188], ["O", 0.4152, 0.4346, 0.5085], ["Zr", 0.7482, 0.4561, 0.7677], ["Zr", 0.5705, 0.2178, 0.7217], ["O", 0.13, 0.6921, 0.7842], ["Zr", 0.9602, 0.8652, 0.553], ["O", 0.4516, 0.4407, 0.9134], ["Zr", 0.8426, 0.663, 0.8384], ["Zr", 0.3657, 0.5888, 0.8935], ["O", 0.9955, 0.4671, 0.9514], ["O", 0.5305, 0.2255, 0.7859], ["O", 0.6244, 0.0637, 0.5863], ["Zr", 0.7135, 0.9132, 0.8594], ["O", 0.0469, 0.4423, 0.8662], ["Zr", 0.4263, 0.889, 0.782], ["Zr", 0.7146, 0.9054, 0.762], ["O", 0.9819, 0.1755, 0.5726], ["O", 0.3122, 0.268, 0.8076], ["O", 0.5608, 0.6449, 0.4927], ["O", 0.9919, 0.1012, 0.7703], ["O", 0.2543, 0.1228, 0.9505], ["Zr", 0.3839, 0.2713, 0.917], ["O", 0.6931, 0.3224, 0.7387], ["O", 0.4911, 0.4173, 0.5986], ["Zr", 0.6153, 0.701, 0.9162], ["Zr", 0.8045, 0.1323, 0.5684], ["O", 0.8775, 0.3427, 0.7957], ["O", 0.754, 0.3119, 0.8939], ["O", 0.263, 0.8408, 0.6297], ["Zr", 1.0, 0.1941, 0.6437], ["O", 0.8528, 0.9848, 0.8914], ["O", 0.3227, 0.7754, 0.5207], ["O", 0.341, 0.8931, 0.7278], ["Zr", 0.1462, 0.1307, 0.5578], ["O", 0.3757, 0.0473, 0.8027], ["O", 0.026, 0.8129, 0.7098], ["Zr", 0.4452, 0.3821, 0.7991], ["O", 0.1395, 0.9439, 0.7879], ["Zr", 0.9587, 0.8446, 0.9139], ["O", 0.5581, 0.807, 0.7512], ["Zr", 0.8967, 0.3593, 0.8564], ["Zr", 0.9697, 0.032, 0.8285], ["Zr", 0.8516, 0.4001, 0.5671], ["O", 0.3039, 0.3576, 0.6495], ["O", 0.168, 0.1798, 0.6192], ["O", 0.3575, 0.3356, 0.9803], ["O", 0.529, 0.8499, 0.665], ["O", 0.9078, 0.809, 0.6114], ["Zr", 0.4188, 0.4288, 0.6863], ["O", 0.6549, 0.089, 0.8771], ["O", 0.2419, 0.5329, 0.9372], ["Zr", 0.0888, 0.5771, 0.5501], ["O", 0.1009, 0.2541, 0.801], ["Zr", 0.5608, 0.5699, 0.6089], ["O", 0.0664, 0.9712, 0.9264], ["O", 0.4896, 0.9281, 0.5027], ["O", 0.1969, 0.1074, 0.7301], ["O", 0.1083, 0.0995, 0.4897], ["Zr", 0.2457, 0.8646, 0.5695], ["O", 0.5414, 0.6054, 0.8705], ["O", 0.6031, 0.1187, 0.4953], ["O", 0.561, 0.3474, 0.6715], ["O", 0.1357, 0.0805, 0.8527], ["O", 0.6255, 0.1458, 0.665], ["O", 0.9655, 0.4635, 0.5186], ["O", 0.6601, 0.7841, 0.5637], ["O", 0.7057, 0.0666, 0.9566], ["O", 0.9302, 0.3573, 0.6224], ["Zr", 0.215, 0.1166, 0.7937], ["O", 0.3992, 0.2572, 0.7147], ["O", 0.8688, 0.7155, 0.5343], ["O", 0.2174, 0.4875, 0.5688], ["O", 0.7264, 0.52, 0.5802], ["Zr", 0.167, 0.7931, 0.8281], ["O", 0.0931, 0.5636, 0.6895], ["O", 0.7571, 0.9302, 0.653], ["Zr", 0.1208, 0.1302, 0.9134], ["Zr", 0.9635, 0.4967, 0.6623], ["O", 0.9214, 0.1815, 0.8628], ["O", 0.6713, 0.7002, 0.6369], ["Zr", 0.8127, 0.67, 0.5947], ["O", 0.4269, 0.0955, 0.8914], ["O", 0.0333, 0.0384, 0.6697], ["Zr", 0.6049, 0.6984, 0.7031], ["O", 0.9815, 0.2178, 0.9425], ["O", 0.047, 0.7207, 0.9523], ["O", 0.0093, 0.8691, 0.8497], ["Zr", 0.5043, 0.7646, 0.5311], ["Zr", 0.2609, 0.2056, 0.6776], ["O", 0.7758, 0.7653, 0.8926], ["Zr", 0.4762, 0.0523, 0.5499], ["O", 0.4564, 0.6561, 0.577]]}, "structure_after_r2scan_melt": {"lattice_angstrom": [[11.782, 0.0, 0.0], [0.0, 11.782, 0.0], [0.0, 0.0, 31.631]], "sites_fractional": [["Ga", 0.0293, 0.0183, 0.4625], ["In", 0.2406, 0.2488, 0.4605], ["Ga", 0.0037, 0.5222, 0.452], ["In", 0.2423, 0.7211, 0.4714], ["Ga", 0.4856, 0.0148, 0.4804], ["In", 0.7351, 0.2093, 0.4785], ["Ga", 0.482, 0.4478, 0.4645], ["In", 0.8018, 0.8062, 0.4697], ["As", 0.1097, 0.3757, 0.4145], ["As", 0.3879, 0.124, 0.4203], ["As", 0.1281, 0.8669, 0.4218], ["As", 0.3955, 0.6171, 0.4247], ["As", 0.6269, 0.349, 0.4214], ["As", 0.8901, 0.1338, 0.4224], ["As", 0.6148, 0.8837, 0.4267], ["As", 0.8767, 0.6474, 0.4163], ["Ga", 0.9955, 0.2479, 0.3706], ["In", 0.2536, 0.9957, 0.3742], ["Ga", 0.0046, 0.7566, 0.3711], ["In", 0.2556, 0.5057, 0.3729], ["Ga", 0.499, 0.2493, 0.3721], ["In", 0.7479, 0.0041, 0.3753], ["Ga", 0.5096, 0.7522, 0.3764], ["In", 0.7467, 0.4993, 0.3752], ["As", 0.1151, 0.125, 0.3259], ["As", 0.385, 0.375, 0.3259], ["As", 0.1151, 0.625, 0.3259], ["As", 0.385, 0.875, 0.3259], ["As", 0.6151, 0.125, 0.3259], ["As", 0.885, 0.375, 0.3259], ["As", 0.6151, 0.625, 0.3259], ["As", 0.885, 0.875, 0.3259], ["Ga", 0.0, 0.0, 0.2793], ["In", 0.25, 0.25, 0.2793], ["Ga", 0.0, 0.5, 0.2793], ["In", 0.25, 0.75, 0.2793], ["Ga", 0.5, 0.0, 0.2793], ["In", 0.75, 0.25, 0.2793], ["Ga", 0.5, 0.5, 0.2793], ["In", 0.75, 0.75, 0.2793], ["As", 0.1151, 0.375, 0.2328], ["As", 0.385, 0.125, 0.2328], ["As", 0.1151, 0.875, 0.2328], ["As", 0.385, 0.625, 0.2328], ["As", 0.6151, 0.375, 0.2328], ["As", 0.885, 0.125, 0.2328], ["As", 0.6151, 0.875, 0.2328], ["As", 0.885, 0.625, 0.2328], ["Ga", 0.0, 0.25, 0.1862], ["In", 0.25, 0.0, 0.1862], ["Ga", 0.0, 0.75, 0.1862], ["In", 0.25, 0.5, 0.1862], ["Ga", 0.5, 0.25, 0.1862], ["In", 0.75, 0.0, 0.1862], ["Ga", 0.5, 0.75, 0.1862], ["In", 0.75, 0.5, 0.1862], ["As", 0.1151, 0.125, 0.1397], ["As", 0.385, 0.375, 0.1397], ["As", 0.1151, 0.625, 0.1397], ["As", 0.385, 0.875, 0.1397], ["As", 0.6151, 0.125, 0.1397], ["As", 0.885, 0.375, 0.1397], ["As", 0.6151, 0.625, 0.1397], ["As", 0.885, 0.875, 0.1397], ["Ga", 0.0034, 0.998, 0.0907], ["In", 0.2442, 0.2516, 0.0946], ["Ga", 0.9958, 0.5045, 0.0899], ["In", 0.2433, 0.7532, 0.0905], ["Ga", 0.496, 0.0032, 0.0942], ["In", 0.746, 0.2575, 0.0929], ["Ga", 0.4987, 0.5066, 0.0914], ["In", 0.7529, 0.7521, 0.0912], ["As", 0.1088, 0.3748, 0.0447], ["As", 0.3802, 0.1289, 0.0495], ["As", 0.1194, 0.8836, 0.0399], ["As", 0.3853, 0.6304, 0.0435], ["As", 0.6185, 0.3983, 0.0435], ["As", 0.8868, 0.1294, 0.0455], ["As", 0.6106, 0.8862, 0.048], ["As", 0.887, 0.6382, 0.0369], ["Ga", 0.0006, 0.2475, 0.9948], ["In", 0.2929, 0.9824, 0.9967], ["Ga", 0.0015, 0.7697, 0.9878], ["In", 0.2753, 0.4699, 0.0048], ["Ga", 0.4857, 0.2714, 0.0071], ["In", 0.7148, 0.0458, 0.0057], ["Ga", 0.4997, 0.7674, 0.9981], ["In", 0.7173, 0.5527, 0.9927], ["O", 0.8282, 0.772, 0.5341], ["O", 0.7387, 0.515, 0.9287], ["O", 0.142, 0.2651, 0.6678], ["Zr", 0.3551, 0.4069, 0.9057], ["Zr", 0.111, 0.5616, 0.902], ["O", 0.7377, 0.9158, 0.5813], ["Zr", 0.5964, 0.9358, 0.8278], ["O", 0.5443, 0.7236, 0.5648], ["O", 0.321, 0.2022, 0.5699], ["O", 0.1938, 0.1669, 0.7383], ["Zr", 0.3933, 0.2015, 0.8468], ["Zr", 0.0305, 0.701, 0.7987], ["Zr", 0.1171, 0.3139, 0.7343], ["O", 0.2985, 0.9108, 0.7443], ["O", 0.1667, 0.4038, 0.5627], ["O", 0.902, 0.6553, 0.6631], ["Zr", 0.5961, 0.148, 0.9202], ["O", 0.6798, 0.8206, 0.8779], ["O", 0.7165, 0.018, 0.9408], ["O", 0.9792, 0.8403, 0.6105], ["Zr", 0.9809, 0.7984, 0.6754], ["O", 0.0652, 0.5289, 0.808], ["O", 0.4176, 0.5282, 0.7797], ["O", 0.9423, 0.4707, 0.5019], ["O", 0.642, 0.5057, 0.774], ["O", 0.5021, 0.8943, 0.6809], ["O", 0.9436, 0.194, 0.83], ["O", 0.0503, 0.7134, 0.7303], ["O", 0.5055, 0.9885, 0.6016], ["O", 0.1603, 0.3339, 0.799], ["O", 0.8368, 0.8435, 0.7086], ["O", 0.629, 0.6136, 0.8413], ["O", 0.7507, 0.2465, 0.7658], ["O", 0.3584, 0.5421, 0.5719], ["O", 0.904, 0.1818, 0.6908], ["O", 0.2059, 0.9337, 0.9357], ["Zr", 0.3546, 0.5748, 0.6324], ["O", 0.7451, 0.5695, 0.5871], ["Zr", 0.5613, 0.0663, 0.6583], ["O", 0.3036, 0.058, 0.8602], ["O", 0.4128, 0.8701, 0.9695], ["O", 0.8219, 0.3747, 0.8414], ["O", 0.633, 0.0905, 0.8041], ["O", 0.6995, 0.9992, 0.6882], ["O", 0.2971, 0.3724, 0.6257], ["O", 0.6193, 0.6791, 0.7276], ["O", 0.9358, 0.8698, 0.8615], ["Zr", 0.9714, 0.0166, 0.8292], ["O", 0.3956, 0.363, 0.9721], ["Zr", 0.1937, 0.6318, 0.7105], ["O", 0.8036, 0.0397, 0.8562], ["O", 0.7566, 0.3108, 0.5327], ["O", 0.4964, 0.5064, 0.6617], ["Zr", 0.9008, 0.9337, 0.5571], ["Zr", 0.3368, 0.8631, 0.6653], ["O", 0.0882, 0.9402, 0.5501], ["Zr", 0.8305, 0.3849, 0.909], ["O", 0.7419, 0.359, 0.6145], ["O", 0.2449, 0.5234, 0.8655], ["O", 0.5688, 0.486, 0.5101], ["Zr", 0.8474, 0.5161, 0.6392], ["Zr", 0.8572, 0.0195, 0.715], ["O", 0.0024, 0.9833, 0.6837], ["Zr", 0.2236, 0.0563, 0.5485], ["O", 0.4373, 0.8919, 0.8192], ["Zr", 0.7044, 0.672, 0.7877], ["Zr", 0.2719, 0.8339, 0.8031], ["O", 0.2605, 0.2643, 0.8883], ["O", 0.6694, 0.2314, 0.6903], ["O", 0.5259, 0.3698, 0.5863], ["Zr", 0.7598, 0.203, 0.8292], ["O", 0.9327, 0.8565, 0.9445], ["Zr", 0.3356, 0.074, 0.738], ["Zr", 0.6595, 0.823, 0.6954], ["O", 0.4113, 0.1775, 0.7838], ["O", 0.1871, 0.5549, 0.6522], ["O", 0.1307, 0.5858, 0.4814], ["O", 0.9591, 0.3467, 0.758], ["O", 0.3565, 0.0767, 0.9427], ["Zr", 0.3753, 0.9204, 0.9028], ["O", 0.4603, 0.767, 0.8982], ["O", 0.3506, 0.6754, 0.6964], ["Zr", 0.5825, 0.6653, 0.9005], ["Zr", 0.2999, 0.1989, 0.6343], ["O", 0.0989, 0.873, 0.804], ["O", 0.4826, 0.2654, 0.8976], ["O", 0.3767, 0.3801, 0.8365], ["Zr", 0.6303, 0.0351, 0.5575], ["O", 0.666, 0.8375, 0.7826], ["O", 0.5887, 0.1247, 0.5022], ["O", 0.7257, 0.4503, 0.6867], ["Zr", 0.819, 0.2156, 0.5851], ["O", 0.0761, 0.0299, 0.8812], ["O", 0.1056, 0.6745, 0.5624], ["Zr", 0.5374, 0.4606, 0.8257], ["O", 0.0741, 0.6953, 0.8621], ["Zr", 0.8054, 0.9115, 0.9024], ["O", 0.8937, 0.0233, 0.7741], ["Zr", 0.9901, 0.3717, 0.8225], ["Zr", 0.5775, 0.2189, 0.754], ["Zr", 0.6625, 0.4379, 0.5566], ["O", 0.9782, 0.2705, 0.607], ["O", 0.6717, 0.1436, 0.6085], ["O", 0.898, 0.3179, 0.9596], ["O", 0.2269, 0.6734, 0.7827], ["O", 0.8675, 0.6625, 0.795], ["Zr", 0.2506, 0.4841, 0.8025], ["O", 0.5846, 0.2998, 0.8192], ["O", 0.2533, 0.8324, 0.8674], ["Zr", 0.3595, 0.3771, 0.5594], ["O", 0.2266, 0.4846, 0.9426], ["Zr", 0.5222, 0.5308, 0.7273], ["O", 0.6025, 0.6798, 0.9662], ["O", 0.6836, 0.7513, 0.6428], ["O", 0.1113, 0.1725, 0.9653], ["O", 0.139, 0.1108, 0.4927], ["Zr", 0.1447, 0.8139, 0.5898], ["O", 0.5173, 0.3602, 0.7238], ["O", 0.9208, 0.9315, 0.4905], ["O", 0.2007, 0.468, 0.7343], ["O", 0.9089, 0.0658, 0.6046], ["O", 0.2837, 0.9279, 0.5959], ["O", 0.1622, 0.1045, 0.6099], ["O", 0.2917, 0.7809, 0.5291], ["O", 0.5952, 0.1776, 0.9827], ["O", 0.4686, 0.2189, 0.6489], ["Zr", 0.0224, 0.1263, 0.644], ["O", 0.8007, 0.0937, 0.5355], ["O", 0.958, 0.4102, 0.6754], ["O", 0.3634, 0.3651, 0.4938], ["O", 0.1632, 0.7931, 0.6616], ["Zr", 0.0908, 0.8459, 0.897], ["O", 0.5513, 0.9108, 0.5212], ["O", 0.3668, 0.7458, 0.6187], ["Zr", 0.2005, 0.1164, 0.9165], ["Zr", 0.8226, 0.3222, 0.7125], ["O", 0.9946, 0.438, 0.8891], ["O", 0.3272, 0.0465, 0.6721], ["Zr", 0.6982, 0.7413, 0.5802], ["O", 0.5283, 0.0242, 0.8828], ["O", 0.4931, 0.5104, 0.8907], ["Zr", 0.5895, 0.3497, 0.6528], ["O", 0.7259, 0.238, 0.8958], ["O", 0.0883, 0.6996, 0.9437], ["O", 0.5028, 0.0904, 0.7211], ["Zr", 0.0652, 0.5263, 0.5389], ["Zr", 0.0995, 0.4002, 0.6252], ["O", 0.9784, 0.5001, 0.5972], ["Zr", 0.4214, 0.8468, 0.5605], ["O", 0.3605, 0.0027, 0.5185]]}, "structure_after_r2scan": {"lattice_angstrom": [[11.782, 0.0, 0.0], [0.0, 11.782, 0.0], [0.0, 0.0, 31.631]], "sites_fractional": [["Ga", 0.0309, 0.0115, 0.465], ["In", 0.2428, 0.2382, 0.462], ["Ga", 0.0053, 0.5094, 0.4517], ["In", 0.2346, 0.7132, 0.4755], ["Ga", 0.4892, 0.0021, 0.4804], ["In", 0.7313, 0.199, 0.4772], ["Ga", 0.4739, 0.4474, 0.4657], ["In", 0.8043, 0.7964, 0.4686], ["As", 0.1151, 0.3661, 0.4144], ["As", 0.3895, 0.1156, 0.4212], ["As", 0.1288, 0.8626, 0.4227], ["As", 0.3914, 0.6168, 0.4262], ["As", 0.6171, 0.3464, 0.4222], ["As", 0.8907, 0.1267, 0.4231], ["As", 0.6187, 0.8769, 0.4268], ["As", 0.8804, 0.6385, 0.4157], ["Ga", 0.9946, 0.2466, 0.3713], ["In", 0.2511, 0.996, 0.3741], ["Ga", 0.0048, 0.7549, 0.3719], ["In", 0.2555, 0.5039, 0.3742], ["Ga", 0.4982, 0.2435, 0.3725], ["In", 0.749, 0.9987, 0.3755], ["Ga", 0.5075, 0.7494, 0.377], ["In", 0.741, 0.4929, 0.3758], ["As", 0.1151, 0.125, 0.3259], ["As", 0.385, 0.375, 0.3259], ["As", 0.1151, 0.625, 0.3259], ["As", 0.385, 0.875, 0.3259], ["As", 0.6151, 0.125, 0.3259], ["As", 0.885, 0.375, 0.3259], ["As", 0.6151, 0.625, 0.3259], ["As", 0.885, 0.875, 0.3259], ["Ga", 0.0, 0.0, 0.2793], ["In", 0.25, 0.25, 0.2793], ["Ga", 0.0, 0.5, 0.2793], ["In", 0.25, 0.75, 0.2793], ["Ga", 0.5, 0.0, 0.2793], ["In", 0.75, 0.25, 0.2793], ["Ga", 0.5, 0.5, 0.2793], ["In", 0.75, 0.75, 0.2793], ["As", 0.1151, 0.375, 0.2328], ["As", 0.385, 0.125, 0.2328], ["As", 0.1151, 0.875, 0.2328], ["As", 0.385, 0.625, 0.2328], ["As", 0.6151, 0.375, 0.2328], ["As", 0.885, 0.125, 0.2328], ["As", 0.6151, 0.875, 0.2328], ["As", 0.885, 0.625, 0.2328], ["Ga", 0.0, 0.25, 0.1862], ["In", 0.25, 0.0, 0.1862], ["Ga", 0.0, 0.75, 0.1862], ["In", 0.25, 0.5, 0.1862], ["Ga", 0.5, 0.25, 0.1862], ["In", 0.75, 0.0, 0.1862], ["Ga", 0.5, 0.75, 0.1862], ["In", 0.75, 0.5, 0.1862], ["As", 0.1151, 0.125, 0.1397], ["As", 0.385, 0.375, 0.1397], ["As", 0.1151, 0.625, 0.1397], ["As", 0.385, 0.875, 0.1397], ["As", 0.6151, 0.125, 0.1397], ["As", 0.885, 0.375, 0.1397], ["As", 0.6151, 0.625, 0.1397], ["As", 0.885, 0.875, 0.1397], ["Ga", 0.0, 0.9995, 0.0908], ["In", 0.2428, 0.2523, 0.0933], ["Ga", 0.9954, 0.5051, 0.0899], ["In", 0.2433, 0.754, 0.0917], ["Ga", 0.4948, 0.0047, 0.0946], ["In", 0.7487, 0.2566, 0.0914], ["Ga", 0.4984, 0.5056, 0.0939], ["In", 0.7527, 0.7511, 0.0901], ["As", 0.1053, 0.3726, 0.0444], ["As", 0.377, 0.1236, 0.0481], ["As", 0.1196, 0.8811, 0.0401], ["As", 0.383, 0.6283, 0.0461], ["As", 0.615, 0.3935, 0.0452], ["As", 0.8837, 0.128, 0.0437], ["As", 0.6061, 0.8796, 0.0467], ["As", 0.8824, 0.636, 0.0344], ["Ga", 0.9981, 0.246, 0.9936], ["In", 0.2891, 0.9717, 0.9943], ["Ga", 0.0063, 0.7687, 0.9872], ["In", 0.2742, 0.4693, 0.006], ["Ga", 0.483, 0.2667, 0.0075], ["In", 0.7096, 0.0394, 0.0053], ["Ga", 0.492, 0.7579, 0.9987], ["In", 0.7067, 0.5445, 0.9913], ["O", 0.823, 0.7574, 0.5323], ["O", 0.7363, 0.5062, 0.9281], ["O", 0.143, 0.2481, 0.6712], ["Zr", 0.3541, 0.4034, 0.9075], ["Zr", 0.1091, 0.557, 0.9029], ["O", 0.7365, 0.8922, 0.585], ["Zr", 0.5651, 0.9426, 0.8217], ["O", 0.5391, 0.7086, 0.5648], ["O", 0.3226, 0.1883, 0.5712], ["O", 0.2136, 0.1417, 0.7434], ["Zr", 0.3945, 0.1919, 0.8493], ["Zr", 0.0281, 0.6844, 0.7969], ["Zr", 0.1346, 0.2894, 0.7382], ["O", 0.2858, 0.879, 0.7323], ["O", 0.1628, 0.3871, 0.5638], ["O", 0.9133, 0.6374, 0.6605], ["Zr", 0.5984, 0.1478, 0.9192], ["O", 0.7168, 0.776, 0.8985], ["O", 0.7088, 0.0117, 0.9402], ["O", 0.9801, 0.8224, 0.6099], ["Zr", 0.9855, 0.7818, 0.6745], ["O", 0.0645, 0.5157, 0.8048], ["O", 0.4164, 0.5219, 0.783], ["O", 0.9382, 0.457, 0.5001], ["O", 0.6313, 0.5002, 0.7738], ["O", 0.5019, 0.8703, 0.6778], ["O", 0.9439, 0.1873, 0.8295], ["O", 0.0536, 0.6964, 0.7301], ["O", 0.5069, 0.97, 0.6011], ["O", 0.1617, 0.3189, 0.8029], ["O", 0.8343, 0.8242, 0.7072], ["O", 0.6374, 0.6014, 0.8436], ["O", 0.7558, 0.2501, 0.7663], ["O", 0.3546, 0.5292, 0.5725], ["O", 0.8998, 0.1619, 0.69], ["O", 0.2021, 0.9261, 0.9338], ["Zr", 0.3568, 0.5588, 0.6329], ["O", 0.7445, 0.5499, 0.5823], ["Zr", 0.5547, 0.0495, 0.658], ["O", 0.2994, 0.0544, 0.8619], ["O", 0.4062, 0.851, 0.9644], ["O", 0.8248, 0.369, 0.8402], ["O", 0.6407, 0.0815, 0.8002], ["O", 0.6961, 0.9781, 0.6847], ["O", 0.2988, 0.3594, 0.6275], ["O", 0.6129, 0.6768, 0.7293], ["O", 0.9355, 0.8575, 0.8614], ["Zr", 0.9607, 0.0065, 0.8285], ["O", 0.3934, 0.3611, 0.9738], ["Zr", 0.1938, 0.6084, 0.7112], ["O", 0.8031, 0.0309, 0.8579], ["O", 0.7575, 0.2891, 0.5339], ["O", 0.5032, 0.4962, 0.66], ["Zr", 0.9014, 0.9169, 0.559], ["Zr", 0.3297, 0.8585, 0.6654], ["O", 0.0902, 0.929, 0.5517], ["Zr", 0.8314, 0.3812, 0.9083], ["O", 0.7393, 0.3415, 0.6151], ["O", 0.2418, 0.5158, 0.8664], ["O", 0.5693, 0.4742, 0.5099], ["Zr", 0.8388, 0.5043, 0.6391], ["Zr", 0.8518, 0.0006, 0.7127], ["O", 0.0006, 0.9642, 0.6832], ["Zr", 0.2259, 0.0422, 0.5503], ["O", 0.4102, 0.9295, 0.7961], ["Zr", 0.7012, 0.6586, 0.788], ["Zr", 0.2591, 0.824, 0.7967], ["O", 0.2588, 0.2603, 0.891], ["O", 0.6713, 0.2203, 0.6929], ["O", 0.522, 0.3594, 0.5877], ["Zr", 0.7624, 0.1981, 0.8291], ["O", 0.9433, 0.8667, 0.9466], ["Zr", 0.3529, 0.0452, 0.7429], ["Zr", 0.6618, 0.8001, 0.6883], ["O", 0.4182, 0.1675, 0.7865], ["O", 0.1829, 0.5339, 0.6535], ["O", 0.1275, 0.5747, 0.4825], ["O", 0.9724, 0.3248, 0.7558], ["O", 0.3501, 0.0708, 0.9419], ["Zr", 0.3698, 0.9218, 0.9009], ["O", 0.4922, 0.8077, 0.8772], ["O", 0.3594, 0.6292, 0.7014], ["Zr", 0.5816, 0.6727, 0.8985], ["Zr", 0.3013, 0.1883, 0.6361], ["O", 0.0958, 0.8614, 0.8008], ["O", 0.4827, 0.2643, 0.9006], ["O", 0.3773, 0.3698, 0.837], ["Zr", 0.6354, 0.0144, 0.5585], ["O", 0.6543, 0.8197, 0.7982], ["O", 0.5916, 0.1102, 0.5029], ["O", 0.7297, 0.4401, 0.687], ["Zr", 0.8188, 0.1959, 0.5868], ["O", 0.0755, 0.02, 0.8777], ["O", 0.0963, 0.6564, 0.5635], ["Zr", 0.5358, 0.4544, 0.8268], ["O", 0.0762, 0.6848, 0.8612], ["Zr", 0.8141, 0.9042, 0.9062], ["O", 0.8881, 0.0111, 0.7719], ["Zr", 0.9896, 0.3612, 0.8204], ["Zr", 0.58, 0.2161, 0.7546], ["Zr", 0.6601, 0.4176, 0.5561], ["O", 0.9787, 0.2498, 0.6084], ["O", 0.6699, 0.1233, 0.6095], ["O", 0.8964, 0.3221, 0.9605], ["O", 0.2262, 0.6603, 0.783], ["O", 0.8658, 0.6578, 0.7919], ["Zr", 0.2517, 0.4739, 0.8046], ["O", 0.5914, 0.2933, 0.8199], ["O", 0.2576, 0.8284, 0.8633], ["Zr", 0.3522, 0.3666, 0.5606], ["O", 0.2271, 0.4884, 0.9436], ["Zr", 0.509, 0.5291, 0.7265], ["O", 0.5815, 0.6623, 0.9653], ["O", 0.6933, 0.7091, 0.6404], ["O", 0.1012, 0.1676, 0.9627], ["O", 0.1411, 0.1058, 0.4955], ["Zr", 0.1482, 0.7942, 0.5885], ["O", 0.5134, 0.3546, 0.7229], ["O", 0.9236, 0.9223, 0.4925], ["O", 0.2099, 0.4474, 0.7367], ["O", 0.9093, 0.0468, 0.606], ["O", 0.2855, 0.9141, 0.5989], ["O", 0.1674, 0.0911, 0.6123], ["O", 0.28, 0.7699, 0.5349], ["O", 0.5921, 0.1728, 0.9816], ["O", 0.472, 0.205, 0.6496], ["Zr", 0.0252, 0.1094, 0.6452], ["O", 0.7997, 0.0705, 0.539], ["O", 0.9524, 0.3979, 0.6731], ["O", 0.3574, 0.3575, 0.4944], ["O", 0.1656, 0.7747, 0.6596], ["Zr", 0.0911, 0.8392, 0.8942], ["O", 0.5523, 0.8949, 0.5216], ["O", 0.3658, 0.7287, 0.6213], ["Zr", 0.1909, 0.1124, 0.9143], ["Zr", 0.8287, 0.3091, 0.7114], ["O", 0.9952, 0.4349, 0.8872], ["O", 0.3403, 0.036, 0.6734], ["Zr", 0.6974, 0.7198, 0.5766], ["O", 0.5165, 0.0408, 0.8765], ["O", 0.4817, 0.5159, 0.8895], ["Zr", 0.588, 0.3378, 0.6542], ["O", 0.7276, 0.2367, 0.8948], ["O", 0.0872, 0.6975, 0.9429], ["O", 0.5124, 0.0794, 0.7228], ["Zr", 0.0571, 0.5073, 0.54], ["Zr", 0.092, 0.3846, 0.6279], ["O", 0.9725, 0.4768, 0.5965], ["Zr", 0.4219, 0.8343, 0.5623], ["O", 0.3597, 0.9866, 0.518]]}, "definitions": "The barrier for holes is the channel's valence edge less the insulator's, and that for electrons is the insulator's conduction edge less the channel's. By our own rule, the glass's valence edge passes over one filled level for every 20 anions, which in oxides usually puts it 0.2 to 0.7 eV under the highest, and with nitrogen can put it further. Its conduction edge passes over up to as many empty levels that are spread over fewer than ten atoms.", "run_times": ["r²SCAN and HSE06 on the channel's crystal in our DFT code (8 atoms): 279 s on 16 vCPUs (AMD EPYC).", "melt, quench and vibrations of the glass with PET-MAD, 6 runs (99 atoms): 888 to 1,535 s each on 4 vCPUs (AMD EPYC, Intel Xeon).", "r²SCAN relaxation of the glass in our DFT code, 6 runs (99 atoms): 70 to 394 s each on 16 vCPUs (AMD EPYC, Intel Xeon).", "levels of the glass in our DFT code, once with HSE06 and twice with dielectric-dependent PBE0, 6 runs (99 atoms): 195 to 486 s each on 16 vCPUs (AMD EPYC, Intel Xeon).", "melt and quench of the insulator on the channel with PET-MAD, 4 runs (238 atoms): 950 to 1,294 s each on 16 vCPUs (AMD EPYC).", "r²SCAN dynamics of the stack in our DFT code, 156 runs (238 atoms): 785 to 3,862 s each on 16 vCPUs (AMD EPYC, Intel Xeon).", "r²SCAN relaxation of the stack in our DFT code, 8 runs (238 atoms): 218 to 543 s each on 16 vCPUs (AMD EPYC, Intel Xeon)."]}